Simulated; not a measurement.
{"formula": "NH4Sb4F13", "space_group": "I-4", "property": "effective masses", "method": {"name": "r²SCAN without spin–orbit coupling or phonons, as the bare bands' conductivity masses, averaged over each edge's carriers at 300 K", "program": "The DFT code and BoltzTraP2 26.3.1"}, "notes": ["A carrier's mass is the harmonic mean over directions.", "The distance to the next band is the least at one k-point, among the states within 0.1 eV of the edge.", "Spin–orbit coupling on its heavy atoms can change the masses markedly.", "Coordinates of k are in the reciprocal axes of the conventional cell.", "The remaining notes are on the crystal's structure and ground state.", "In a crystal of molecules, the gap in r²SCAN was typically 35 to 45% narrower than by G₀W₀ in our tests."], "caution": "Some of these results are doubtful; see the notes after them.", "values": {"electron_mass_mₑ": 2.0, "electron_masses_by_direction_mₑ": {"in the ab plane": 2.3, "along c": 1.5}, "electron_density_of_states_mass_mₑ": 3.1, "effective_density_of_conduction_states_at_300_K_per_cm3": 1.4e+20, "conduction_bottom_at": "near k = (0, 0, 0.6)", "distance_to_the_next_conduction_band_eV": 0.4, "hole_mass_mₑ": 6.5, "hole_masses_by_direction_mₑ": {"in the ab plane": 6.9, "along c": 5.7}, "hole_density_of_states_mass_mₑ": 7.0, "effective_density_of_valence_states_at_300_K_per_cm3": 4.6e+20, "valence_top_at": "Γ", "distance_to_the_next_valence_band_eV": 0.17}, "structure": {"cell": {"a": 9.541, "c": 6.489}, "sites": [["N", "2a", 0, 0, 0], ["H", "8g", 0.0362, 0.0787, 0.0926], ["Sb", "8g", 0.0234, 0.7012, 0.497], ["F", "2c", 0, 0.5, 0.25], ["F", "8g", 0.0833, 0.6327, 0.9044], ["F", "8g", 0.0728, 0.1502, 0.6554], ["F", "8g", 0.0961, 0.2316, 0.2725]], "relaxed_in": "r²SCAN", "starting_structure": "a calculated one from the Open Quantum Materials Database"}, "ground_state": {"method": "r²SCAN", "program": "dft", "energy_above_hull_meV_per_atom": 0, "magnetic_order": "none"}, "notes_on_the_results": {"on_the_method": {"known_error": "We have no test on crystals of molecules or on bands as narrow as its holes', whose masses depend strongly on the functional, and whose real carriers often hop as small polarons."}}, "run_times": {"this_property": ["r²SCAN single point with band energies, 5 runs (22 atoms, 32 k-points): from 5 s (bands at 31 k-points) to 57 s (bands at 210 k-points) on 16 vCPUs, summing to 2.9 min.", "r²SCAN single point with band energies (22 atoms, 32 k-points, bands at 2 k-points): 13 s on 4 vCPUs (Intel Xeon).", "BoltzTraP2, band interpolation and Boltzmann transport (22 atoms, 5 bands, 434 irreducible k-points): 5 s on 4 vCPUs (AMD EPYC).", "Together these used 48 vCPU-minutes."]}}